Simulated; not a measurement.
{"series": "Splitting the dimer of M(OH)5, in the gas", "what_changes": "the central atom, M", "about": "These values are gathered from the members' own records, and the series may have further members that aren't given here. A pair of members is compared in the methods that have both. The methods disagree on it if two put it in opposite orders, each by more than any stated margin, and it's otherwise too close to tell if one is within that margin. Signs are counted likewise. A percentage is null where the mean size is within the margin. Agreement between methods doesn't show that they're right.", "quantities": [{"quantity": "the reaction's enthalpy at 298 K, in kJ/mol", "methods_and_checks": ["Single points, in Gaussian bases, on PBE0-D3(BJ) structures, with shared vibrational and spin–orbit terms. CCSD(T) is in a triple-zeta basis, with MP2's correction to quadruple zeta. A member may never have been made. The check that follows covers only the members that are marked as within it. On 20 measured enthalpies of splitting dimers (halides of Li, Na, K, Al, Ga, In, Sn and Fe, and Al2Me6), ωB97M-V is off by a mean of 5 kJ/mol (3.1%), and passes the marks that were set beforehand."], "members": [{"member": "Nb(OH)5", "note": "The dimer is bridged by 2 OH.", "ωB97M-V": 138.2, "PBE0-D3(BJ)": 127.5, "r²SCAN-D4": 136.0, "ωB97M(2)": 145.8, "CCSD(T)": 154.0}, {"member": "Ta(OH)5", "note": "The dimer is bridged by 2 OH.", "ωB97M-V": 150.0, "PBE0-D3(BJ)": 136.2, "r²SCAN-D4": 143.7, "ωB97M(2)": 159.3, "CCSD(T)": 159.0}, {"member": "Mo(OH)5", "note": "The dimer is bridged by 2 OH. In ωB97M-V the broken-symmetry singlet (a mixture of spins, with ⟨S²⟩ = 1.01 in ωB97M-V) of [Mo(OH)5]2 is only 0 kJ/mol higher, which is too little to be sure of its spin.", "ωB97M-V": 80.5, "PBE0-D3(BJ)": 64.4, "r²SCAN-D4": 78.7, "ωB97M(2)": 87.6, "CCSD(T)": 92.1}, {"member": "W(OH)5", "note": "The dimer is bridged by 2 OH. In ωB97M-V the broken-symmetry singlet (a mixture of spins, with ⟨S²⟩ = 1.00 in ωB97M-V) of [W(OH)5]2 is only 0 kJ/mol higher, which is too little to be sure of its spin.", "ωB97M-V": 110.6, "PBE0-D3(BJ)": 92.4, "r²SCAN-D4": 102.6, "ωB97M(2)": 116.6}], "agreement": {"margin": 4.0, "all methods": {"on_each_member's_sign": {"agree": 4, "disagree": 0}, "on_each_pair's_order": {"agree": 6, "disagree": 0}}, "PBE0-D3(BJ) against ωB97M-V": {"on_each_member's_sign": {"agree": 4, "disagree": 0}, "on_each_pair's_order": {"agree": 6, "disagree": 0}, "mean_difference": -14.7, "mean_absolute_difference_as_percent_of_the_mean_size": 12.3, "mean_absolute_difference_in_changes_between_members_as_percent_of_their_mean_size": 10.5}, "r²SCAN-D4 against ωB97M-V": {"on_each_member's_sign": {"agree": 4, "disagree": 0}, "on_each_pair's_order": {"agree": 6, "disagree": 0}, "mean_difference": -4.57, "mean_absolute_difference_as_percent_of_the_mean_size": 3.8, "mean_absolute_difference_in_changes_between_members_as_percent_of_their_mean_size": 9.6}, "ωB97M(2) against ωB97M-V": {"on_each_member's_sign": {"agree": 4, "disagree": 0}, "on_each_pair's_order": {"agree": 6, "disagree": 0}, "mean_difference": 7.5, "mean_absolute_difference_as_percent_of_the_mean_size": 6.3, "mean_absolute_difference_in_changes_between_members_as_percent_of_their_mean_size": 4.4}, "CCSD(T) against ωB97M-V": {"on_each_member's_sign": {"agree": 3, "disagree": 0}, "on_each_pair's_order": {"agree": 3, "disagree": 0}, "mean_difference": 12.1, "mean_absolute_difference_as_percent_of_the_mean_size": 9.9, "mean_absolute_difference_in_changes_between_members_as_percent_of_their_mean_size": 9.8}}}]}